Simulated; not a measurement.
{"formula": "Cs2UBr4F2", "space_group": "C2/m", "property": "electric field gradients and quadrupole couplings", "method": {"name": "r²SCAN+U (U = 1 eV on uranium)", "program": "dft", "known_error": "In our tests on 74 crystals, none a known magnet or with a U, 83 quadrupole couplings lay typically 10% from the measured ones, but small ones can be far off, and in four salts with nearly degenerate d orbitals Fe's Mössbauer splittings were mostly 1.6 to 3 times too large."}, "notes": ["The gradients are for atoms at rest. Vzz is the tensor's principal value of largest size. A coupling is the size of eQVzz/h, for the isotope's tabulated quadrupole moment Q (Stone, IAEA, INDC(NDS)-0833, 2021).", "Spin–orbit coupling is left out, which can move the gradients at and beside U. In our tests it moved some heavy elements' by next to nothing, and Bi's in Bi₂Se₃ by over half.", "The gradients are those of the magnetic state, whose order, uneven filling of the orbitals or slight distortion can give a site a gradient or an asymmetry that the structure's symmetry forbids. Where it makes a site's atoms differ, the largest is given. An NQR line leaves out the hyperfine field of that order, which would split it.", "The remaining notes are on the crystal's structure and ground state.", "The ground state's moments on uranium are the spins alone, without the orbital moments that spin–orbit coupling brings. The real moments on uranium, and their order, may be quite different, or they may vanish.", "In our tests on UO₂, CeO₂ and CeF₃, the gap in r²SCAN+U was about 1 to 3 eV too narrow (against the measured gaps in Chen and Kaltsoyannis, J. Phys. Chem. C 126, 11426, 2022; Lukens et al., Chemical Science, 2023; and Itoh et al., Journal of Luminescence, 2009).", "With spin–orbit coupling a gap in r²SCAN+U is usually too narrow, so it needn't be nearer the real one than the gap without.", "r²SCAN+U can choose the wrong magnetic order, or give one to a crystal that really has none."], "caution": "The crystal's structure or ground state is in some doubt; see the notes after the results.", "structure": {"cell": {"a": 12.526, "b": 8.203, "c": 6.13, "beta": 101.59}, "sites": [["Cs", "4i", 0.3325, 0, 0.6748], ["U", "2a", 0, 0, 0], ["Br", "8j", 0.1026, 0.252, 0.7958], ["F", "4i", 0.1339, 0, 0.2626]], "relaxed_in": "r²SCAN+U (U = 1 eV on uranium)", "starting_structure": "a calculated one, made by putting other elements into a structure from the Materials Project or the Crystallography Open Database and relaxing it with the learned potential PET-OMat"}, "values": {"sites": {"Cs": {"Vzz_1e21_V_per_m2": 3.4, "asymmetry": 0.2, "isotope": "133Cs", "quadrupole_coupling_size_MHz": 0.282, "highest_NQR_line_MHz": 0.06}, "U": {"Vzz_1e21_V_per_m2": null}, "Br": {"Vzz_1e21_V_per_m2": 9.77, "asymmetry": 0.69, "Vzz_axis": "towards a neighbouring U", "isotope": "79Br", "quadrupole_coupling_size_MHz": 72.9, "highest_NQR_line_MHz": 39.3}, "F": {"Vzz_1e21_V_per_m2": 2.36, "asymmetry": 0.32}}}, "ground_state": {"method": "r²SCAN+U", "program": "dft", "energy_above_hull_meV_per_atom": 25, "magnetic_order": "ferromagnetic", "kind_of_order_is_decided_in_this_method": false}, "notes_on_the_results": {"notes": ["In 10²¹ V/m², Vzz comes out as −40.5 (asymmetry 0.13) at U. That isn't given as a value, since the f shell may be partly filled, and this calculation can't be relied on for which of its orbitals are filled.", "By Löwdin's projections, Br's p orbital along the axis of Vzz holds 1.72 electrons, and the two across it 1.82 each on average. These counts move charge from anions to cations, so they compare only between sites with like neighbours, and to about 0.03 electron. In our tests an imbalance of under 0.2 electron followed the gradient poorly.", "The remaining notes are on the crystal's structure and ground state.", "The magnetic order is undecided, since the lowest states are too close to rank with confidence.", "The gap depends on the order: in r²SCAN+U and on the same k-points, another state, with opposed spins and no net moment, has a gap that is 0.07 eV wider.", "The electrons with a U may settle in several states, and this is the lowest that a search found in this cell."]}, "run_times": {"this_property": ["r²SCAN+U single point with electric field gradients (9 atoms, 144 k-points, spin-polarised): 29 s on 16 vCPUs (Intel Xeon).", "r²SCAN+U single point (9 atoms, 144 k-points, spin-polarised): 15 s on 16 vCPUs (AMD EPYC).", "Together these used 12 vCPU-minutes."]}}